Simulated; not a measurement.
{"formula": "LaMoO5", "space_group": "P2_1/c", "property": "infrared spectrum", "method": {"name": "r²SCAN, from the harmonic vibrations at Γ and the Born charges", "program": "dft", "known_error": "In our tests of r²SCAN on 200 measured infrared and Raman lines of 41 crystals, half of the frequencies were within 1.6% and nine in ten within 7%, soft ones worst, but no intensity was compared with a measurement."}, "notes": ["By symmetry, the optical modes are 21Ag + 21Bg, seen in Raman spectra alone; and 20Au + 19Bu, seen in infrared spectra alone.", "Only a few kinds of bond are examined in naming a mode's motion, so it may also stretch others.", "The lines are at their harmonic, transverse frequencies, and a negative one is imaginary. Stability away from Γ wasn't calculated. Intensities are areas, averaged over directions and for a mole of the formula as it's written. A relative one has the largest as 100, and is null where symmetry forbids the line. Brackets give the direction of the field that is absorbed. Only the main shares of the kinetic energy are given.", "The remaining notes are on the crystal's structure and ground state.", "The gap in r²SCAN is typically 20 to 30% too narrow, by our tests."], "caution": "Some of these results are doubtful; see the notes after them.", "values": {"infrared_active_lines": 39, "strongest_line_cm-1": null, "as_calculated_for_the_unstable_structure": {"strongest_line_cm-1": 724, "its_intensity_km_per_mol": 1354, "total_intensity_km_per_mol": 5624, "highest_polar_longitudinal_frequency_cm-1": 967, "lines": [{"frequency_cm-1": -48, "symmetry": "Bu (⊥ b)", "relative_intensity": 9, "raman_active": false, "kinetic_energy": "O 83%", "motion": "shifts O₂ groups"}, {"frequency_cm-1": -40, "symmetry": "Au (∥ b)", "relative_intensity": 0, "raman_active": false, "kinetic_energy": "O 89%", "motion": "shifts O₂ groups"}, {"frequency_cm-1": 24, "symmetry": "Au (∥ b)", "relative_intensity": 0, "raman_active": false, "kinetic_energy": "La 44%, Mo 31%, O 25%"}, {"frequency_cm-1": 47, "symmetry": "Au (∥ b)", "relative_intensity": 0, "raman_active": false, "kinetic_energy": "La 53%, Mo 30%, O 18%"}, {"frequency_cm-1": 59, "symmetry": "Ag", "relative_intensity": null, "raman_active": true, "kinetic_energy": "Mo 46%, O 31%, La 23%"}, {"frequency_cm-1": 76, "symmetry": "Bg", "relative_intensity": null, "raman_active": true, "kinetic_energy": "Mo 51%, O 31%, La 18%"}, {"frequency_cm-1": 81, "symmetry": "Ag", "relative_intensity": null, "raman_active": true, "kinetic_energy": "La 46%, Mo 36%, O 19%"}, {"frequency_cm-1": 93, "symmetry": "Bg", "relative_intensity": null, "raman_active": true, "kinetic_energy": "O 65%, Mo 24%"}, {"frequency_cm-1": 96, "symmetry": "Bu (⊥ b)", "relative_intensity": 0, "raman_active": false, "kinetic_energy": "La 41%, O 36%, Mo 23%"}, {"frequency_cm-1": 98, "symmetry": "Ag", "relative_intensity": null, "raman_active": true, "kinetic_energy": "O 48%, Mo 47%"}, {"frequency_cm-1": 114, "symmetry": "Au (∥ b)", "relative_intensity": 0, "raman_active": false, "kinetic_energy": "O 50%, La 30%, Mo 19%"}, {"frequency_cm-1": 119, "symmetry": "Bg", "relative_intensity": null, "raman_active": true, "kinetic_energy": "La 75%"}, {"frequency_cm-1": 121, "symmetry": "Ag", "relative_intensity": null, "raman_active": true, "kinetic_energy": "La 75%"}, {"frequency_cm-1": 122, "symmetry": "Bg", "relative_intensity": null, "raman_active": true, "kinetic_energy": "O 44%, Mo 40%, La 16%"}, {"frequency_cm-1": 122, "symmetry": "Bu (⊥ b)", "relative_intensity": 7, "raman_active": false, "kinetic_energy": "La 40%, O 37%, Mo 22%"}, {"frequency_cm-1": 128, "symmetry": "Ag", "relative_intensity": null, "raman_active": true, "kinetic_energy": "O 76%, La 18%"}, {"frequency_cm-1": 130, "symmetry": "Au (∥ b)", "relative_intensity": 2, "raman_active": false, "kinetic_energy": "La 47%, Mo 27%, O 27%"}, {"frequency_cm-1": 130, "symmetry": "Bu (⊥ b)", "relative_intensity": 12, "raman_active": false, "kinetic_energy": "La 47%, O 37%, Mo 16%"}, {"frequency_cm-1": 143, "symmetry": "Au (∥ b)", "relative_intensity": 0, "raman_active": false, "kinetic_energy": "O 92%"}, {"frequency_cm-1": 143, "symmetry": "Bg", "relative_intensity": null, "raman_active": true, "kinetic_energy": "La 51%, O 38%"}, {"frequency_cm-1": 147, "symmetry": "Bu (⊥ b)", "relative_intensity": 0, "raman_active": false, "kinetic_energy": "O 37%, Mo 33%, La 30%"}, {"frequency_cm-1": 155, "symmetry": "Bg", "relative_intensity": null, "raman_active": true, "kinetic_energy": "Mo 41%, La 30%, O 29%"}, {"frequency_cm-1": 161, "symmetry": "Au (∥ b)", "relative_intensity": 0, "raman_active": false, "kinetic_energy": "O 62%, Mo 21%, La 17%"}, {"frequency_cm-1": 163, "symmetry": "Ag", "relative_intensity": null, "raman_active": true, "kinetic_energy": "O 54%, Mo 24%, La 22%"}, {"frequency_cm-1": 170, "symmetry": "Bu (⊥ b)", "relative_intensity": 3, "raman_active": false, "kinetic_energy": "O 78%"}, {"frequency_cm-1": 174, "symmetry": "Bg", "relative_intensity": null, "raman_active": true, "kinetic_energy": "La 60%, O 39%"}, {"frequency_cm-1": 177, "symmetry": "Bu (⊥ b)", "relative_intensity": 3, "raman_active": false, "kinetic_energy": "O 88%"}, {"frequency_cm-1": 177, "symmetry": "Au (∥ b)", "relative_intensity": 5, "raman_active": false, "kinetic_energy": "O 73%, La 21%"}, {"frequency_cm-1": 188, "symmetry": "Ag", "relative_intensity": null, "raman_active": true, "kinetic_energy": "La 75%, O 20%"}, {"frequency_cm-1": 196, "symmetry": "Bu (⊥ b)", "relative_intensity": 3, "raman_active": false, "kinetic_energy": "O 86%"}, {"frequency_cm-1": 198, "symmetry": "Au (∥ b)", "relative_intensity": 9, "raman_active": false, "kinetic_energy": "O 59%, La 24%, Mo 17%"}, {"frequency_cm-1": 203, "symmetry": "Ag", "relative_intensity": null, "raman_active": true, "kinetic_energy": "O 68%, La 29%"}, {"frequency_cm-1": 208, "symmetry": "Bg", "relative_intensity": null, "raman_active": true, "kinetic_energy": "O 68%, La 28%"}, {"frequency_cm-1": 214, "symmetry": "Bg", "relative_intensity": null, "raman_active": true, "kinetic_energy": "O 89%"}, {"frequency_cm-1": 216, "symmetry": "Ag", "relative_intensity": null, "raman_active": true, "kinetic_energy": "O 83%"}, {"frequency_cm-1": 234, "symmetry": "Bu (⊥ b)", "relative_intensity": 5, "raman_active": false, "kinetic_energy": "O 89%"}, {"frequency_cm-1": 239, "symmetry": "Au (∥ b)", "relative_intensity": 0, "raman_active": false, "kinetic_energy": "O 93%"}, {"frequency_cm-1": 249, "symmetry": "Ag", "relative_intensity": null, "raman_active": true, "kinetic_energy": "O 93%", "motion": "turns O₂ groups"}, {"frequency_cm-1": 253, "symmetry": "Bg", "relative_intensity": null, "raman_active": true, "kinetic_energy": "O 87%"}, {"frequency_cm-1": 286, "symmetry": "Au (∥ b)", "relative_intensity": 4, "raman_active": false, "kinetic_energy": "O 87%"}, {"frequency_cm-1": 294, "symmetry": "Bu (⊥ b)", "relative_intensity": 0, "raman_active": false, "kinetic_energy": "O 81%"}, {"frequency_cm-1": 308, "symmetry": "Ag", "relative_intensity": null, "raman_active": true, "kinetic_energy": "O 87%"}, {"frequency_cm-1": 314, "symmetry": "Bg", "relative_intensity": null, "raman_active": true, "kinetic_energy": "O 91%"}, {"frequency_cm-1": 319, "symmetry": "Ag", "relative_intensity": null, "raman_active": true, "kinetic_energy": "O 94%"}, {"frequency_cm-1": 332, "symmetry": "Bg", "relative_intensity": null, "raman_active": true, "kinetic_energy": "O 90%"}, {"frequency_cm-1": 332, "symmetry": "Bu (⊥ b)", "relative_intensity": 0, "raman_active": false, "kinetic_energy": "O 86%"}, {"frequency_cm-1": 339, "symmetry": "Au (∥ b)", "relative_intensity": 0, "raman_active": false, "kinetic_energy": "O 86%"}, {"frequency_cm-1": 341, "symmetry": "Bu (⊥ b)", "relative_intensity": 11, "raman_active": false, "kinetic_energy": "O 94%"}, {"frequency_cm-1": 345, "symmetry": "Au (∥ b)", "relative_intensity": 0, "raman_active": false, "kinetic_energy": "O 95%"}, {"frequency_cm-1": 349, "symmetry": "Ag", "relative_intensity": null, "raman_active": true, "kinetic_energy": "O 92%"}, {"frequency_cm-1": 355, "symmetry": "Bg", "relative_intensity": null, "raman_active": true, "kinetic_energy": "O 93%"}, {"frequency_cm-1": 357, "symmetry": "Au (∥ b)", "relative_intensity": 3, "raman_active": false, "kinetic_energy": "O 91%"}, {"frequency_cm-1": 360, "symmetry": "Bu (⊥ b)", "relative_intensity": 4, "raman_active": false, "kinetic_energy": "O 90%"}, {"frequency_cm-1": 365, "symmetry": "Ag", "relative_intensity": null, "raman_active": true, "kinetic_energy": "O 93%"}, {"frequency_cm-1": 373, "symmetry": "Bg", "relative_intensity": null, "raman_active": true, "kinetic_energy": "O 92%"}, {"frequency_cm-1": 381, "symmetry": "Bu (⊥ b)", "relative_intensity": 10, "raman_active": false, "kinetic_energy": "O 95%"}, {"frequency_cm-1": 384, "symmetry": "Au (∥ b)", "relative_intensity": 0, "raman_active": false, "kinetic_energy": "O 95%"}, {"frequency_cm-1": 390, "symmetry": "Ag", "relative_intensity": null, "raman_active": true, "kinetic_energy": "O 95%"}, {"frequency_cm-1": 394, "symmetry": "Bg", "relative_intensity": null, "raman_active": true, "kinetic_energy": "O 93%"}, {"frequency_cm-1": 442, "symmetry": "Ag", "relative_intensity": null, "raman_active": true, "kinetic_energy": "O 99%", "motion": "turns O₂ groups"}, {"frequency_cm-1": 443, "symmetry": "Bg", "relative_intensity": null, "raman_active": true, "kinetic_energy": "O 99%", "motion": "turns O₂ groups"}, {"frequency_cm-1": 478, "symmetry": "Bu (⊥ b)", "relative_intensity": 13, "raman_active": false, "kinetic_energy": "O 96%", "motion": "shifts O₂ groups"}, {"frequency_cm-1": 479, "symmetry": "Au (∥ b)", "relative_intensity": 8, "raman_active": false, "kinetic_energy": "O 96%", "motion": "shifts O₂ groups"}, {"frequency_cm-1": 721, "symmetry": "Au (∥ b)", "relative_intensity": 10, "raman_active": false, "kinetic_energy": "O 77%, Mo 23%", "motion": "stretches Mo–O"}, {"frequency_cm-1": 724, "symmetry": "Bu (⊥ b)", "relative_intensity": 100, "raman_active": false, "kinetic_energy": "O 76%, Mo 24%", "motion": "stretches Mo–O"}, {"frequency_cm-1": 735, "symmetry": "Bg", "relative_intensity": null, "raman_active": true, "kinetic_energy": "O 79%, Mo 21%", "motion": "stretches Mo–O"}, {"frequency_cm-1": 736, "symmetry": "Ag", "relative_intensity": null, "raman_active": true, "kinetic_energy": "O 79%, Mo 21%", "motion": "stretches Mo–O"}, {"frequency_cm-1": 766, "symmetry": "Au (∥ b)", "relative_intensity": 63, "raman_active": false, "kinetic_energy": "O 81%, Mo 19%", "motion": "stretches Mo–O"}, {"frequency_cm-1": 800, "symmetry": "Ag", "relative_intensity": null, "raman_active": true, "kinetic_energy": "O 82%, Mo 18%", "motion": "stretches Mo–O"}, {"frequency_cm-1": 810, "symmetry": "Bg", "relative_intensity": null, "raman_active": true, "kinetic_energy": "O 84%, Mo 16%", "motion": "stretches Mo–O"}, {"frequency_cm-1": 815, "symmetry": "Bu (⊥ b)", "relative_intensity": 9, "raman_active": false, "kinetic_energy": "O 85%", "motion": "stretches Mo–O"}, {"frequency_cm-1": 841, "symmetry": "Bu (⊥ b)", "relative_intensity": 73, "raman_active": false, "kinetic_energy": "O 80%, Mo 20%", "motion": "stretches Mo–O"}, {"frequency_cm-1": 843, "symmetry": "Ag", "relative_intensity": null, "raman_active": true, "kinetic_energy": "O 80%, Mo 20%", "motion": "stretches Mo–O"}, {"frequency_cm-1": 858, "symmetry": "Bg", "relative_intensity": null, "raman_active": true, "kinetic_energy": "O 100%", "motion": "stretches O–O"}, {"frequency_cm-1": 859, "symmetry": "Ag", "relative_intensity": null, "raman_active": true, "kinetic_energy": "O 99%", "motion": "stretches O–O"}, {"frequency_cm-1": 892, "symmetry": "Au (∥ b)", "relative_intensity": 24, "raman_active": false, "kinetic_energy": "O 82%, Mo 18%", "motion": "stretches Mo–O"}, {"frequency_cm-1": 913, "symmetry": "Bg", "relative_intensity": null, "raman_active": true, "kinetic_energy": "O 89%", "motion": "stretches Mo–O"}, {"frequency_cm-1": 927, "symmetry": "Au (∥ b)", "relative_intensity": 13, "raman_active": false, "kinetic_energy": "O 96%", "motion": "stretches Mo–O"}, {"frequency_cm-1": 937, "symmetry": "Bu (⊥ b)", "relative_intensity": 7, "raman_active": false, "kinetic_energy": "O 95%", "motion": "stretches Mo–O"}, {"frequency_cm-1": 938, "symmetry": "Ag", "relative_intensity": null, "raman_active": true, "kinetic_energy": "O 96%", "motion": "stretches Mo–O"}, {"frequency_cm-1": 968, "symmetry": "Bg", "relative_intensity": null, "raman_active": true, "kinetic_energy": "O 88%", "motion": "stretches Mo–O"}]}}, "structure": {"cell": {"a": 5.417, "b": 13.11, "c": 7.163, "beta": 115.57}, "sites": [["La", "4e", 0.1591, 0.0686, 0.2844], ["Mo", "4e", 0.4157, 0.1329, 0.8544], ["O", "4e", 0.0466, 0.5516, 0.9859], ["O", "4e", 0.2142, 0.0564, 0.9497], ["O", "4e", 0.2844, 0.6601, 0.4278], ["O", "4e", 0.2613, 0.2495, 0.2577], ["O", "4e", 0.4842, 0.5749, 0.8299]], "relaxed_in": "r²SCAN", "starting_structure": "a calculated one from the Alexandria database"}, "ground_state": {"method": "r²SCAN", "program": "dft", "energy_above_hull_meV_per_atom": 59, "magnetic_order": "none"}, "notes_on_the_results": {"notes": ["No line or strength counts as a value, since the structure is unstable.", "The Born charges, as means over directions and each element's atoms, are 4.59 for La, 4.44 for Mo and −1.81 for O. A line's dipole needn't follow from the mean Born charges, since their principal values run from −4.34 to −0.59 for O.", "An imaginary frequency means that in r²SCAN the crystal would distort along that vibration. Moving the atoms along the vibration at 48i cm⁻¹ would lower the space group to Pc."]}, "run_times": {"this_property": ["r²SCAN DFPT Γ-point phonons, permittivity and Born charges with their ground state (28 atoms, 40 k-points, further k-points of its own for the field's response): 2.0 min on 16 vCPUs (AMD EPYC)."]}}